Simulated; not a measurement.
{"formula": "Sr2RuO4", "space_group": "I4/mmm", "property": "relaxed structure and ground state", "method": {"name": "PBE", "program": "dft", "in_general": "The crystal is relaxed with density functional theory in a plane-wave PAW code, using PBE, a GGA functional, with spin. DFT starts from a learned potential's guess (PET-MAD or PET-OMat) where that lies near the starting structure, and from the starting structure too where the guess goes far. A few collinear magnetic orders are tried wherever a moment survives, and the relaxation keeps the starting symmetry unless such an order lowers it. All this is at 0 K, for perfectly ordered crystals, without zero-point energy, spin–orbit coupling, a Hubbard U or long-range dispersion forces."}, "values": {"volume_Å3_per_atom": 13.85, "density_g_per_cm3": 5.83, "formation_energy_eV_per_atom": -2.088, "band_gap_eV": 0.0, "magnetic_order": "none"}, "structure": {"cell": {"a": 3.878, "c": 12.89}, "sites": [["Sr", "4e", 0, 0, 0.3523], ["Ru", "2a", 0, 0, 0], ["O", "4c", 0, 0.5, 0], ["O", "4e", 0, 0, 0.1625]], "relaxed_in": "PBE", "starting_structure": "a measured one from the Crystallography Open Database", "before_relaxation": {"space_group": "I4/mmm", "cell": {"a": 3.871, "c": 12.702}, "sites": [["Sr", "4e", 0, 0, 0.3538], ["Ru", "2a", 0, 0, 0], ["O", "4c", 0, 0.5, 0], ["O", "4e", 0, 0, 0.163]]}}, "measured": ["Measured at an unlisted temperature: a = 3.871 Å and c = 12.702 Å (Miwa et al., Journal of the European Ceramic Society, 2007; COD 1542588). The relaxed volume is 1.9% larger. In the measured cell, the relaxed fractional coordinates put every atom within 0.02 Å of its measured place."], "notes_on_the_results": {"notes": ["Relaxed Sr₂RuO₄: space group I4/mmm, 7 atoms in the primitive cell, 13.85 Å³ per atom, 5.83 g/cm³", "Neighbours: Sr has 9 O (1 at 2.45, 4 at 2.72 and 4 at 2.75 Å). Ru has 6 O (4 at 1.94 and 2 at 2.09 Å) [RuO₆ octahedron]. O1 has 2 Ru at 1.94 Å (180° apart) and 4 Sr at 2.72 Å. O2 has 1 Ru at 2.09 Å and 5 Sr (1 at 2.45 and 4 at 2.75 Å). The shortest Sr–Ru distance is 3.34 Å, Sr–Sr 3.80 Å and Ru–Ru 3.88 Å.", "Formation energy: −2.088 eV per atom, from fcc Sr (space group Fm-3m), hcp Ru (space group P6_3/mmc) and O₂ molecules.", "Magnetism: no moments. Weak ones appear on a coarse mesh of k-points, but not on the finest.", "Band gap (PBE): none, so it is a metal. The density of states at the Fermi level, averaged over about 0.1 eV, is 0.53 per eV per atom."]}, "run_times": {"this_calculation": ["PBE single point, 23 runs: from 2 s (7 atoms, 243 k-points, light settings) to 74 s (14 atoms, 64 k-points, spin-polarised, light settings) on 4 vCPUs (Intel Xeon), summing to 7.7 min.", "PBE single point, 3 runs (spin-polarised): from 27 s (7 atoms, 972 k-points) to 43 s (14 atoms, 486 k-points) on 16 vCPUs, summing to 1.8 min.", "PBE relaxation, 4 runs (7 atoms): from 9 s (400 k-points, 4 steps) to 61 s (400 k-points, spin-polarised, 7 steps) on 4 vCPUs, summing to 1.8 min.", "PBE relaxation (14 atoms, 486 k-points, 5 steps): 52 s on 16 vCPUs (AMD EPYC).", "PBE single point with band energies (7 atoms, 512 k-points, bands at 210 k-points): 7 s on 4 vCPUs (AMD EPYC).", "Together these used 82 vCPU-minutes."]}}